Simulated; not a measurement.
{"formula": "Mn3Co2RhAs3", "space_group": "Amm2", "property": "electric field gradients and quadrupole couplings", "method": {"name": "r²SCAN", "program": "dft", "known_error": "In our tests on 74 crystals, none a known magnet or with a U, 83 quadrupole couplings lay typically 10% from the measured ones, but small ones can be far off, and in four salts with nearly degenerate d orbitals Fe's Mössbauer splittings were mostly 1.6 to 3 times too large."}, "notes": ["The gradients are for atoms at rest. Vzz is the tensor's principal value of largest size. A coupling is the size of eQVzz/h, for the isotope's tabulated quadrupole moment Q (Stone, IAEA, INDC(NDS)-0833, 2021). A site's number counts its element's sites in the structure's order.", "The gradients are those of the magnetic state, whose order, uneven filling of the orbitals or slight distortion can give a site a gradient or an asymmetry that the structure's symmetry forbids. Where it makes a site's atoms differ, the largest is given. An NQR line leaves out the hyperfine field of that order, which would split it.", "The remaining notes are on the crystal's structure and ground state.", "r²SCAN puts the magnetic metals Cr, Fe and Co too low in energy beside many of their compounds, so one that has been made can seem unstable, most of all where that element is among its competing phases.", "r²SCAN can give a metal moments that are too large, or that the real one lacks, and can choose the wrong order.", "r²SCAN's large moments on Mn made several metals' volumes over 5% too large in our tests."], "caution": "Some of these results are doubtful; see the notes after them.", "structure": {"cell": {"a": 3.645, "b": 10.77, "c": 6.345}, "sites": [["Mn", "2a", 0, 0, 0], ["Mn", "4d", 0, 0.2023, 0.3784], ["Co", "4e", 0.5, 0.1296, 0.7181], ["Rh", "2b", 0.5, 0, 0.3315], ["As", "2a", 0, 0, 0.6096], ["As", "4e", 0.5, 0.1713, 0.0775]], "relaxed_in": "r²SCAN", "starting_structure": "a calculated one from the Materials Project"}, "values": {"sites": {"Mn1": {"Vzz_1e21_V_per_m2": -3.38, "asymmetry": 0.42, "isotope": "55Mn", "quadrupole_coupling_size_MHz": 27.0, "highest_NQR_line_MHz": 7.85}, "Mn2": {"Vzz_1e21_V_per_m2": 1.25, "asymmetry": 0.97, "isotope": "55Mn", "quadrupole_coupling_size_MHz": 9.94, "highest_NQR_line_MHz": 2.64}, "Co": {"Vzz_1e21_V_per_m2": 0.58, "asymmetry": 0.66, "isotope": "59Co", "quadrupole_coupling_size_MHz": 5.91, "highest_NQR_line_MHz": 1.21}, "Rh": {"Vzz_1e21_V_per_m2": 1.46, "asymmetry": 0.34}, "As1": {"Vzz_1e21_V_per_m2": -3.52, "asymmetry": 0.57, "Vzz_axis": "along a", "isotope": "75As", "quadrupole_coupling_size_MHz": 26.4, "highest_NQR_line_MHz": 13.9}, "As2": {"Vzz_1e21_V_per_m2": 5.74, "asymmetry": 0.99, "isotope": "75As", "quadrupole_coupling_size_MHz": 43.2, "highest_NQR_line_MHz": 24.9}}}, "ground_state": {"method": "r²SCAN", "program": "dft", "energy_above_hull_meV_per_atom": 32, "magnetic_order": "ferrimagnetic"}, "notes_on_the_results": {"notes": ["By Löwdin's projections, As1's p orbital along the axis of Vzz holds 1.32 electrons, and the two across it 1.33 each on average; As2's p orbital along the axis of Vzz holds 1.34 electrons, and the two across it 1.35 each on average. These counts move charge from anions to cations, so they compare only between sites with like neighbours, and to about 0.03 electron. In our tests an imbalance of under 0.2 electron followed the gradient poorly.", "At Mn1, Mn2, Co and Rh, a coarser mesh of k-points may change the gradient by up to a quarter, or by 0.04 × 10²¹ V/m² where it is small.", "Where the asymmetry is near 1, Vzz's sign and axis say little."]}, "run_times": {"this_property": ["r²SCAN single point with electric field gradients, 2 runs (9 atoms, spin-polarised): 2.1 min (1,500 k-points) and 3.4 min (3,264 k-points) on 16 vCPUs (AMD EPYC).", "r²SCAN single point (9 atoms, 720 k-points, spin-polarised): 69 s on 16 vCPUs (AMD EPYC).", "Together these used 1.8 vCPU-hours."]}}